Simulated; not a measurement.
{"property": "adsorption energy", "adsorbate": "Hf(NMe2)4", "adsorbate_name": "tetrakis(dimethylamido)hafnium", "adsorbate_formula": "C8H24HfN4", "surface": "TiN(111), with a full layer of O in the places of the next N", "series": ["Adsorption of compounds of Hf on TiN(111), with a full layer of O in the places of the next N, changing the ligands", "Adsorption of the compounds M(NMe2)4 on TiN(111), with a full layer of O in the places of the next N, changing the central atom M", "Adsorption of Hf(NMe2)4 on TiN(111), changing how the surface is ended"], "definition": "The energy of the slab with one adsorbate, less those of the relaxed clean slab and the free adsorbate, so that a negative one means binding. It has no zero-point, thermal or spin–orbit term.", "method": "Plane-wave PAW DFT, with a dipole correction and Gaussian smearing of 0.2 eV, extrapolated to none. r²SCAN+rVV10 relaxed the slabs at a cutoff of 570 eV with a shifted 2×2 mesh, and their energies are single points with a shifted 3×3 mesh. rev-vdW-DF2 and vdW-DF2 each relaxed the lowest structure and its references again, with no search of its own (so a looser form may be lower in it) and with the slab scaled to its own lattice, at 510 eV (570 for vdW-DF2). The free adsorbate is in a box, at Γ with 0.01 eV of smearing, relaxed from a conformer that the learned potential OrbMol chose. The DFT code's cutoffs are the middle of a smooth edge, and its single points have its search for lower electronic states. The slab's runs have no spin.", "slab": "The slab was cut from the bulk crystal, with 7 atomic layers, of which 4 are Ti. The lowest 3 are held at the bulk's places. A held layer of O covers its back. Its pattern was then repeated in a wider cell. Its cell has 76 Ti, 57 N and 38 O, and one adsorbate on one side, which is 0.68 per nm².", "search": "The learned potential PET-MAD with D3 and another learned potential proposed poses from 240 starts and 48 further moves. DFT took a few steps in 11 trials, and went on to relax 5. The search was for the whole molecule, and didn't look for its reactions, whose products may lie much lower. DFT also started from the structure that was found for Zr(NMe2)4 on the same slab, with its metal replaced. Starts were put in contact, so a barrier may lie between the gas and a structure here.", "known_errors": "This sort of face wasn't checked against measurements. On others r²SCAN+rVV10 mostly bound small adsorbates too strongly, with mean errors of 23% for atoms, radicals and CO on bare metals, 31% for other molecules there and 41% on bare conducting compounds. Against the RPA on its own structures, on Cu, Ru, Mo and TiN, r²SCAN+rVV10 bound molecules more strongly by 0.42 eV on average (44%, in 38 cases), and atoms and radicals by 0.45 eV (12%, in 17). rev-vdW-DF2 did so by 21% and 13%. In 70 random cases, two searches that were at least as thorough as this one differed by over 0.05 eV in five (by up to 1.2 eV, or about 50%), and in a sixth only one of them found a minimum with the molecule whole. So a lower structure is missed in a few per cent or more. In 25 cases, 1.3 to 2 times the area moved the energy by 0.02 eV on average (1%), and 0.19 at most. On ten metallic faces two more held layers moved CO's and O's energies by 0.06 eV on average (2%), and by 0.13 at most.", "notes": ["The full, ordered layer is an idealised ending."], "doubts": ["Some of these results are doubtful; see the notes after them."], "adsorption_energy_eV": {"r²SCAN+rVV10": -2.29, "rev-vdW-DF2": -1.9, "vdW-DF2": -2.76}, "agreement": "The 3 functionals agree on the sign. They span 0.86 eV, or 38% of r²SCAN+rVV10's value.", "in_r²SCAN+rVV10": {"geometry": {"about": "A bond here is a distance within 0.4 Å of the sum of two covalent radii, or 0.3 Å with H.", "binding": "2 of its N are each bonded to 1 Ti of the surface; its Hf is bonded to 1 O of the surface. Within the slab 6 Ti–N bonds opened.", "bonds_to_the_surface": {"adsorbate N (which had bonds to 2 C and 1 Hf) to surface Ti (which had 3 N and 3 O among its neighbours)": {"ang": [1.99, 2.02], "bond_index_ICOBI": [0.77, 0.67]}, "adsorbate Hf (which had bonds to 4 N) to surface O (which had bonds to 3 Ti)": {"ang": [2.15], "bond_index_ICOBI": [0.56]}}, "height_of_its_lowest_N_over_the_outermost_O_ang": 2.17, "its_most_changed_bonds_free_and_adsorbed_ang": {"Hf–N": [[2.034, 2.446], [2.034, 2.33], [2.035, 1.999], [2.034, 2.0]], "C–N": [[1.445, 1.478], [1.449, 1.48], [1.449, 1.479], [1.445, 1.474]], "C–H": [[1.1, 1.088], [1.1, 1.088], [1.101, 1.089], [1.101, 1.092]]}, "largest_move_in_the_slab_but_for_H_ang": {"Ti": 1.4}, "shortest_distance_to_its_periodic_images_ang": 4.69}, "parts_of_the_energy_eV": {"straining_the_slab": 3.22, "straining_the_adsorbate": 3.34, "between_its_periodic_images_without_the_slab": -0.01, "joining_the_two_in_those_shapes": -8.84}, "rVV10's_term_within_the_whole_eV": -0.91, "bader_charges_e": {"net_on_the_adsorbate's_atoms": 0.53, "at_its_closest_bonds_before_and_after": {"adsorbate N (which had bonds to 2 C and 1 Hf)": [-1.27, -1.25], "surface Ti (which had 3 N and 3 O among its neighbours)": [2.09, 2.15], "adsorbate Hf (which had bonds to 4 N)": [2.4, 2.46], "surface O (which had bonds to 3 Ti)": [-1.19, -1.37]}}, "dipole_of_the_free_adsorbate_debye": 0.01, "work_function_clean_and_covered_eV": [5.63, 3.3], "d_band_centre_of_the_clean_site_from_the_fermi_level_eV": {"Ti": 0.69}, "other_relaxed_structures": [{"binding": "1 of its N is bonded to 1 Ti of the surface. Within the slab 3 Ti–N bonds opened.", "closest_bonds": ["adsorbate N (which had bonds to 2 C and 1 Hf) to surface Ti (which had 3 N and 3 O among its neighbours), 2.04 Å"], "energy_from_the_same_zero_eV": -1.96}], "structure": {"about": "In Å, from the slab's nearest atom, with z along the outward normal.", "cell_ang": [[13.02, 0.0, 0.0], [-6.51, 11.276, 0.0], [0.0, 0.0, 33.0]], "adsorbate": ["Hf -1.08 -2.37 1.92", "C 0.18 -3.48 4.49", "N 0.37 -3.01 3.13", "C 1.74 -3.22 2.69", "H 0.59 -4.49 4.61", "H 0.69 -2.83 5.22", "H -0.88 -3.52 4.76", "H 2.00 -4.29 2.73", "H 2.45 -2.68 3.33", "H 1.88 -2.89 1.66", "C -3.28 -4.74 2.32", "N -1.93 -4.54 1.76", "C -1.05 -5.61 2.27", "H -3.61 -5.77 2.14", "H -3.26 -4.56 3.40", "H -4.00 -4.06 1.86", "H -1.05 -5.60 3.36", "H -0.03 -5.48 1.91", "H -1.41 -6.59 1.94", "C -2.59 -1.43 4.43", "N -2.63 -1.74 3.01", "C -3.96 -1.48 2.47", "H -1.57 -1.45 4.81", "H -3.19 -2.14 5.01", "H -2.99 -0.43 4.62", "H -4.03 -1.77 1.42", "H -4.72 -2.05 3.03", "H -4.22 -0.42 2.54", "C -1.07 0.87 2.54", "N -0.13 -0.12 1.98", "C 1.17 0.01 2.67", "H -1.19 0.70 3.61", "H -0.70 1.89 2.39", "H -2.05 0.79 2.06", "H 1.92 -0.62 2.20", "H 1.52 1.05 2.63", "H 1.07 -0.29 3.72"], "nearest_atoms_of_the_slab": ["Ti 0.00 0.00 0.00", "Ti -2.03 -4.73 -0.26", "O 2.07 -2.74 -0.46", "O -0.76 -1.77 -0.12", "O -3.40 -0.38 -0.45", "O -0.22 -4.51 -0.36", "O -3.11 -3.25 -0.35", "O -5.81 -2.14 -0.47", "O -2.76 -6.40 -0.33", "O 1.75 0.23 -0.34", "O -1.02 1.44 -0.35", "O 0.02 -7.50 -0.46", "O -5.46 -5.12 -0.45", "Ti -5.09 -0.57 -1.37", "Ti -2.40 -1.75 -1.54", "O 2.43 -5.72 -0.47", "Ti -4.78 -3.57 -1.48", "Ti 3.08 -4.13 -1.36", "Ti 0.69 -5.94 -1.49", "Ti 0.38 -2.96 -1.54", "O -3.76 2.59 -0.47", "Ti -1.69 -7.69 -1.47", "Ti -2.71 1.18 -1.49", "Ti 2.74 -1.17 -1.49", "O 4.47 -0.97 -0.47", "O -2.38 -9.29 -0.48", "Ti -4.45 -6.52 -1.45", "O 1.38 3.18 -0.47", "N -0.99 -6.14 -2.65", "N 0.73 1.66 -2.68", "N 1.05 -1.38 -2.66"]}}, "as_the_other_functionals_relaxed_it": {"rev-vdW-DF2": {"lattice_longer_by_percent": 0.1, "bond_from_its_N_to_Ti_ang": 2.0}, "vdW-DF2": {"lattice_longer_by_percent": 2.5, "bond_from_its_N_to_Ti_ang": 2.02}}, "orbital_levels_from_the_vacuum_eV": {"about": "An empty level within 1.2 eV of the vacuum is left out.", "r²SCAN+rVV10": {"free_adsorbate": {"highest_filled": -4.74}}}, "notes_on_the_results": {"doubts": ["It counts as whole, but has 1 Hf–N bond stretched by over 18%, and so has gone part of the way to a reaction."]}, "runs_below": "They are those on the slab with its adsorbate, and any that ran out of memory. The references' had like inputs, and are left out with their warnings. The first steps were stopped after six on purpose, which the DFT code can call a failure.", "run_times": ["run in the DFT code that needed more memory, 12 runs: 73 to 603 s each on 8 vCPUs (AMD EPYC, Intel Xeon).", "relaxations with a learned potential, and not DFT (208 atoms): 48 s on one shared H100.", "search for poses with the learned potential PET-MAD-S 1.6.0 and D3 (208 atoms): 3,416 s on 16 vCPUs (AMD EPYC).", "r²SCAN+rVV10 first steps from several poses in the DFT code, 3 runs (208 atoms): 894 to 2,175 s each on 16 vCPUs (AMD EPYC).", "r²SCAN+rVV10 relaxation, 5 runs (208 atoms): 722 to 1,378 s each on 16 vCPUs (AMD EPYC, Intel Xeon).", "r²SCAN+rVV10 single point, 2 runs (208 atoms): 460 to 1,357 s each on 32 vCPUs (AMD EPYC, Intel Xeon).", "rev-vdW-DF2 relaxation (208 atoms): 1,106 s on 16 vCPUs (Intel Xeon).", "rev-vdW-DF2 single point (208 atoms): 103 s on 32 vCPUs (AMD EPYC).", "vdW-DF2 relaxation (208 atoms): 768 s on 16 vCPUs (AMD EPYC).", "vdW-DF2 single point (208 atoms): 307 s on 32 vCPUs (Intel Xeon).", "run in the DFT code that needed more memory: 967 s on 16 vCPUs (AMD EPYC)."]}